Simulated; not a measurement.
{"formula": "Sr4Pd5P5", "space_group": "Cmcm", "property": "phonon-limited electrical resistivity", "method": {"name": "Harmonic phonons and their coupling to the electrons by linear response in PBEsol, without spin–orbit coupling, and then the Boltzmann equation, whose result our own script scales to the converged plasma energy", "program": "dft", "known_error": "In our tests on 16 compounds, which were without spin–orbit coupling, it gave 0.45 to 1.6 times the measured resistivities, and typically 0.75 times."}, "notes": ["The mesh of phonons stands for a supercell 12 Å wide. The electrons' smearing of 0.4 eV, with which the phonons were calculated, can hide a weak charge-density wave. For the sums over the Fermi surface, the phonons and their coupling were interpolated onto a much denser mesh.", "The resistivity that is given without an axis is the inverse of the conductivity's mean over directions, the mean free path is a mean too, and the plasma energy a root mean square.", "The mean free path isn't scaled to the converged plasma energy, and its convergence with the mesh for the Fermi surface wasn't checked. With an eighth of the points on the mesh for the Fermi surface, the resistivity comes out within 1%, and the wire's differs by under 1%. The full mesh's density of states is within 3% of the converged one. The phonons' own mesh wasn't refined. At q = (0, 1, 0), q = (0, 1, 0.5), q = (0.5, 0.5, 0) and q = (0.5, 0.5, 0.5) in the reciprocal axes of the cell that is given, where a distortion would double the primitive cell, the phonons are merely interpolated, so an instability there could be missed.", "In our tests on 19 superconductors, which were without spin–orbit coupling, λ in PBEsol missed the value inferred from experiment by a factor of 1.4 on average.", "It's in PBEsol since the DFT code's linear response in r²SCAN, as we've set it up, could have outlasted the time that we give a run."], "values": {"resistivity_300K_microohm_cm": 40, "resistivity_by_axis_300K_microohm_cm": {"a": 22, "b": 56, "c": 78}, "resistivity_rise_300K_percent_per_K": 0.37, "resistivity_77K_microohm_cm": 5.9, "resistivity_of_8nm_wire_along_best_of_three_axes_300K_microohm_cm": 32, "current_weighted_mean_free_path_300K_nm": 6.8, "drude_lifetime_300K_fs": 12, "electronic_thermal_conductivity_by_wiedemann_franz_300K_W_per_m_K": 18, "plasma_energy_eV": 3.2, "plasma_energy_by_axis_eV": {"a": 4.2, "b": 2.7, "c": 2.3}, "root_mean_square_fermi_speed_1e6_m_per_s": 0.48, "states_of_both_spins_at_fermi_level_per_eV_per_atom": 0.33, "electron_phonon_coupling_lambda": 0.36, "transport_electron_phonon_coupling": 0.35, "phonon_energy_below_which_half_of_the_transport_coupling_lies_meV": 16, "phonon_energy_below_which_half_of_the_resistivity_at_77K_lies_meV": 14}, "structure": {"cell": {"a": 4.175, "b": 31.469, "c": 8.645}, "sites": [["Sr", "8f", 0, 0.1936, 0.0043], ["Sr", "8f", 0, 0.4208, -0.0006], ["Pd", "4a", 0, 0, 0], ["Pd", "4c", 0, 0.1183, 0.25], ["Pd", "4c", 0, 0.5, 0.25], ["Pd", "4c", 0, 0.7337, 0.25], ["Pd", "4c", 0, 0.8801, 0.25], ["P", "4c", 0, 0.0424, 0.25], ["P", "4c", 0, 0.2711, 0.25], ["P", "4c", 0, 0.3431, 0.25], ["P", "4c", 0, 0.6562, 0.25], ["P", "4c", 0, 0.9565, 0.25]], "relaxed_in": "r²SCAN", "starting_structure": "a measured one from the Crystallography Open Database"}, "ground_state": {"method": "r²SCAN", "program": "dft", "energy_above_hull_meV_per_atom": 0, "magnetic_order": "none"}, "notes_on_the_results": {"notes": ["The values aren't for the structure given, but for the one to which it relaxes again in PBEsol, where its volume is 2.9% smaller.", "In μΩ cm, the resistivity is 1207 times the transport coupling, λ_tr, over the square of the plasma energy in eV, times 0.94 for how fully 300 K excites the phonons, and times 1.01 for the rest: the current favours the states that scatter least, and the bands change within kT of the Fermi level. The rise with temperature and the value at 77 K are by Ziman's formula, which at 77 K lay 10 to 80% above the full Boltzmann equation in our tests.", "The wire is a square one along a, the best of three directions at right angles, whose walls scatter every electron diffusely. Wires in other directions may differ: in our two tests on cubic metals, they gave up to 7% more in NiAl, and about twice as much in ReO₃."]}, "run_times": {"this_property": ["PBEsol single point (28 atoms, 36 k-points): 46 s on 4 vCPUs (Intel Xeon).", "PBEsol single point (28 atoms, 240 k-points): 15 s on 16 vCPUs (AMD EPYC).", "PBEsol relaxation (28 atoms, 80 k-points, 5 steps): 42 s on 16 vCPUs (Intel Xeon).", "PBEsol DFPT electron–phonon coupling with its ground state, Boltzmann resistivity and Eliashberg equations (28 atoms, 162 k-points, 6-point q-mesh, 3,072-point fine k- and q-mesh): 3.8 h on 60 vCPUs (Intel Xeon).", "Together these used 227 vCPU-hours."]}}